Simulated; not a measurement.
{"formula": "Co2Ni13", "space_group": "P-1", "property": "Bader charges", "method": {"name": "r²SCAN, with Bader's analysis of the density", "program": "our DFT code", "known_error": "In our tests on over 100 crystals, our DFT code's and VASP's mean charges of an element differed by 0.01 e in the median, and by about 0.3 e at most, in perchlorates, where our DFT code's match a calculation with all the electrons."}, "notes": ["Sites are numbered by element in the order of the structure's list, and are given only where an element's atoms differ by 0.05 e or more.", "A Bader charge is not an oxidation state: in a salt it's usually smaller, and in an alloy it also counts how the atoms share the space.", "Our own script averages the atoms' charges, and gives any maximum of the density on a bond between two like atoms of a non-metal or metalloid to those atoms.", "Electrons between the atoms, as in an electride, count as an atom's unless the density has a maximum there.", "The remaining notes are on the crystal's structure and ground state.", "r²SCAN puts the magnetic metals Cr, Fe and Co too low in energy beside many of their compounds, so one that has been made can seem unstable, most of all where that element is among its competing phases.", "r²SCAN can give a metal moments that are too large, or that the real one lacks, and can choose the wrong order."], "values": {"mean_charges_e": {"Co": 0.19, "Ni": -0.03}, "charges_of_unlike_sites_e": {"Ni1": -0.04, "Ni2": -0.04, "Ni3": -0.02, "Ni4": -0.04, "Ni5": 0.0, "Ni6": -0.05, "Ni7": -0.03}, "mean_basin_volumes_Å3": {"Co": 10.3, "Ni": 10.6}}, "structure": {"cell": {"a": 4.259, "b": 6.026, "c": 6.505, "alpha": 107.63, "beta": 96.39, "gamma": 90.19}, "sites": [["Co", "2i", 0.0659, 0.1322, 0.4033], ["Ni", "1a", 0, 0, 0], ["Ni", "2i", 0.1319, 0.2675, 0.8012], ["Ni", "2i", 0.2007, 0.3989, 0.2011], ["Ni", "2i", 0.2653, 0.5342, 0.6003], ["Ni", "2i", 0.3343, 0.6672, 0.9991], ["Ni", "2i", 0.401, 0.7999, 0.3999], ["Ni", "2i", 0.4663, 0.9344, 0.7998]], "relaxed_in": "r²SCAN", "starting_structure": "a calculated one from the Alexandria database"}, "ground_state": {"method": "r²SCAN", "program": "our DFT code", "energy_above_hull_meV_per_atom": 8, "magnetic_order": "ferromagnetic"}, "run_times": {"this_property": ["Our DFT code, r²SCAN single point with Bader charges (15 atoms, 576 k-points, spin-polarised): 3.9 min on 16 vCPUs (AMD EPYC)."]}}